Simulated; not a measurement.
{"series": "The ions of MoOFₙ, in the gas", "what_changes": "the number of F ligands, n", "about": "These values are gathered from the members' own records, and the series may have further members that aren't given here. A pair of members is compared in the methods that have both. The methods disagree on it if two put it in opposite orders, each by more than any stated margin, and it's otherwise too close to tell if one is within that margin. Signs are counted likewise. A percentage is null where the mean size is within the margin. Agreement between methods doesn't show that they're right.", "quantities": [{"quantity": "the vertical ionisation energy, in eV", "methods_and_checks": ["Single points in PySCF, in a triple-zeta basis with diffuse functions (quadruple zeta for CCSD(T)), on ωB97X-D3(BJ) structures, with a shared spin–orbit shift and, unless the value is vertical, zero-point energy. A member may never have been made. The check that follows covers only the members that are marked as within it. On 24 measured vertical ionisation energies of transition metals' compounds (d⁰ and d¹⁰ halides and oxides, metallocenes and two carbonyls), ωB97M-V is off by a mean of 0.22 eV (2.3%), which passes the limit of 5% that was set beforehand, as do its trends."], "members": [{"member": "MoO", "note": "In the reference determinant of B2GP-PLYP-D3(BJ), MoO⁺ at the neutral's structure is a mixture of spins (⟨S²⟩ is 4.06, against 3.75 for a pure quartet), which makes B2GP-PLYP-D3(BJ) less sure.", "ωB97M-V": 7.65, "PBE0-D3(BJ)": 7.73, "r²SCAN-D4": 7.72, "B2GP-PLYP-D3(BJ)": 7.6, "CCSD(T)": 7.46}, {"member": "MoOF", "ωB97M-V": 8.54, "PBE0-D3(BJ)": 8.68, "r²SCAN-D4": 8.73, "B2GP-PLYP-D3(BJ)": 8.52, "CCSD(T)": 8.61}, {"member": "MoOF2", "ωB97M-V": 10.11, "PBE0-D3(BJ)": 10.1, "r²SCAN-D4": 9.79, "B2GP-PLYP-D3(BJ)": 9.95, "CCSD(T)": 9.96}, {"member": "MoOF3", "note": "CCSD(T) is unsure, since its triples move it by 0.60 eV for this value.", "ωB97M-V": 9.92, "PBE0-D3(BJ)": 9.82, "r²SCAN-D4": 9.38, "B2GP-PLYP-D3(BJ)": 9.46, "CCSD(T)": 9.65}, {"member": "MoOF4", "ωB97M-V": 14.38, "PBE0-D3(BJ)": 14.12, "r²SCAN-D4": 13.75, "B2GP-PLYP-D3(BJ)": 14.68, "CCSD(T)": 14.59}], "agreement": {"margin": 0.05, "all methods": {"on_each_member's_sign": {"agree": 5, "disagree": 0}, "on_each_pair's_order": {"agree": 10, "disagree": 0}}, "PBE0-D3(BJ) against ωB97M-V": {"on_each_member's_sign": {"agree": 5, "disagree": 0}, "on_each_pair's_order": {"agree": 10, "disagree": 0}, "mean_difference": -0.03, "mean_absolute_difference_as_percent_of_the_mean_size": 1.2, "mean_absolute_difference_in_changes_between_members_as_percent_of_their_mean_size": 6.5}, "r²SCAN-D4 against ωB97M-V": {"on_each_member's_sign": {"agree": 5, "disagree": 0}, "on_each_pair's_order": {"agree": 10, "disagree": 0}, "mean_difference": -0.246, "mean_absolute_difference_as_percent_of_the_mean_size": 3.5, "mean_absolute_difference_in_changes_between_members_as_percent_of_their_mean_size": 15.0}, "B2GP-PLYP-D3(BJ) against ωB97M-V": {"on_each_member's_sign": {"agree": 5, "disagree": 0}, "on_each_pair's_order": {"agree": 10, "disagree": 0}, "mean_difference": -0.078, "mean_absolute_difference_as_percent_of_the_mean_size": 2.0, "mean_absolute_difference_in_changes_between_members_as_percent_of_their_mean_size": 11.0}, "CCSD(T) against ωB97M-V": {"on_each_member's_sign": {"agree": 5, "disagree": 0}, "on_each_pair's_order": {"agree": 10, "disagree": 0}, "mean_difference": -0.066, "mean_absolute_difference_as_percent_of_the_mean_size": 1.8, "mean_absolute_difference_in_changes_between_members_as_percent_of_their_mean_size": 8.1}}}, {"quantity": "the adiabatic ionisation energy, in eV", "methods_and_checks": ["Single points in PySCF, in a triple-zeta basis with diffuse functions (quadruple zeta for CCSD(T)), on ωB97X-D3(BJ) structures, with a shared spin–orbit shift and, unless the value is vertical, zero-point energy. A member may never have been made. Each ion has the lowest form that any start reached. Other isomers weren't searched for, and may lie lower. The check that follows covers only the members that are marked as within it. On 23 measured adiabatic ionisation energies of transition metals' compounds (small oxides, carbonyls, Cp compounds and three monofluorides), ωB97M-V is off by a mean of 0.22 eV (2.9%), which passes the limit of 5% that was set beforehand, as do its trends."], "members": [{"member": "MoO", "note": "It's within the check. The methods disagree on the spin of MoO⁺: the doublet is lower in ωB97M-V, by up to 0.10 eV. The relaxed MoO⁺ is taken as the quartet in every method.", "ωB97M-V": 7.53, "PBE0-D3(BJ)": 7.63, "r²SCAN-D4": 7.67, "B2GP-PLYP-D3(BJ)": 7.39, "CCSD(T)": 7.41}, {"member": "MoOF", "ωB97M-V": 8.39, "PBE0-D3(BJ)": 8.53, "r²SCAN-D4": 8.61, "B2GP-PLYP-D3(BJ)": 8.42, "CCSD(T)": 8.54}, {"member": "MoOF2", "ωB97M-V": 9.61, "PBE0-D3(BJ)": 9.57, "r²SCAN-D4": 9.33, "B2GP-PLYP-D3(BJ)": 9.41, "CCSD(T)": 9.54}, {"member": "MoOF3", "ωB97M-V": 9.24, "PBE0-D3(BJ)": 9.12, "r²SCAN-D4": 8.84, "B2GP-PLYP-D3(BJ)": 8.94, "CCSD(T)": 9.08}, {"member": "MoOF4", "ωB97M-V": 13.25, "PBE0-D3(BJ)": 13.19, "r²SCAN-D4": 13.31, "B2GP-PLYP-D3(BJ)": 13.16, "CCSD(T)": 13.24}], "agreement": {"margin": 0.05, "all methods": {"on_each_member's_sign": {"agree": 5, "disagree": 0}, "on_each_pair's_order": {"agree": 10, "disagree": 0}}, "PBE0-D3(BJ) against ωB97M-V": {"on_each_member's_sign": {"agree": 5, "disagree": 0}, "on_each_pair's_order": {"agree": 10, "disagree": 0}, "mean_difference": 0.004, "mean_absolute_difference_as_percent_of_the_mean_size": 1.0, "mean_absolute_difference_in_changes_between_members_as_percent_of_their_mean_size": 5.4}, "r²SCAN-D4 against ωB97M-V": {"on_each_member's_sign": {"agree": 5, "disagree": 0}, "on_each_pair's_order": {"agree": 10, "disagree": 0}, "mean_difference": -0.052, "mean_absolute_difference_as_percent_of_the_mean_size": 2.3, "mean_absolute_difference_in_changes_between_members_as_percent_of_their_mean_size": 13.1}, "B2GP-PLYP-D3(BJ) against ωB97M-V": {"on_each_member's_sign": {"agree": 5, "disagree": 0}, "on_each_pair's_order": {"agree": 10, "disagree": 0}, "mean_difference": -0.14, "mean_absolute_difference_as_percent_of_the_mean_size": 1.6, "mean_absolute_difference_in_changes_between_members_as_percent_of_their_mean_size": 6.1}, "CCSD(T) against ωB97M-V": {"on_each_member's_sign": {"agree": 5, "disagree": 0}, "on_each_pair's_order": {"agree": 10, "disagree": 0}, "mean_difference": -0.042, "mean_absolute_difference_as_percent_of_the_mean_size": 1.1, "mean_absolute_difference_in_changes_between_members_as_percent_of_their_mean_size": 5.8}}}, {"quantity": "the adiabatic electron affinity, in eV", "methods_and_checks": ["Single points in PySCF, in a triple-zeta basis with diffuse functions (quadruple zeta for CCSD(T)), on ωB97X-D3(BJ) structures, with a shared spin–orbit shift and, unless the value is vertical, zero-point energy. A member may never have been made. Each ion has the lowest form that any start reached. Other isomers weren't searched for, and may lie lower. The check that follows covers only the members that are marked as within it. On 36 measured adiabatic electron affinities of transition metals' compounds (mostly oxides and carbonyls, with only two halides), ωB97M-V is off by a mean of 0.20 eV (9.8%), which passes the limit of 12% that was set beforehand, as do its trends."], "members": [{"member": "MoO", "note": "It's within the check. The methods disagree on the spin of MoO⁻: the sextet is lower in PBE0-D3(BJ) and r²SCAN-D4, by up to 0.23 eV. The relaxed MoO⁻ is taken as the quartet in every method.", "ωB97M-V": 1.18, "PBE0-D3(BJ)": 0.92, "r²SCAN-D4": 0.88, "B2GP-PLYP-D3(BJ)": 1.05, "CCSD(T)": 1.24}, {"member": "MoOF", "ωB97M-V": 1.38, "PBE0-D3(BJ)": 1.13, "r²SCAN-D4": 1.09, "B2GP-PLYP-D3(BJ)": 1.29, "CCSD(T)": 1.36}, {"member": "MoOF2", "ωB97M-V": 1.73, "PBE0-D3(BJ)": 1.55, "r²SCAN-D4": 1.52, "B2GP-PLYP-D3(BJ)": 1.66, "CCSD(T)": 1.73}, {"member": "MoOF3", "ωB97M-V": 2.38, "PBE0-D3(BJ)": 2.26, "r²SCAN-D4": 2.12, "B2GP-PLYP-D3(BJ)": 2.2, "CCSD(T)": 2.33}, {"member": "MoOF4", "ωB97M-V": 3.52, "PBE0-D3(BJ)": 3.34, "r²SCAN-D4": 3.02, "B2GP-PLYP-D3(BJ)": 3.27, "CCSD(T)": 3.43}], "agreement": {"margin": 0.05, "all methods": {"on_each_member's_sign": {"agree": 5, "disagree": 0}, "on_each_pair's_order": {"agree": 10, "disagree": 0}}, "PBE0-D3(BJ) against ωB97M-V": {"on_each_member's_sign": {"agree": 5, "disagree": 0}, "on_each_pair's_order": {"agree": 10, "disagree": 0}, "mean_difference": -0.198, "mean_absolute_difference_as_percent_of_the_mean_size": 9.7, "mean_absolute_difference_in_changes_between_members_as_percent_of_their_mean_size": 6.2}, "r²SCAN-D4 against ωB97M-V": {"on_each_member's_sign": {"agree": 5, "disagree": 0}, "on_each_pair's_order": {"agree": 10, "disagree": 0}, "mean_difference": -0.312, "mean_absolute_difference_as_percent_of_the_mean_size": 15.3, "mean_absolute_difference_in_changes_between_members_as_percent_of_their_mean_size": 10.9}, "B2GP-PLYP-D3(BJ) against ωB97M-V": {"on_each_member's_sign": {"agree": 5, "disagree": 0}, "on_each_pair's_order": {"agree": 10, "disagree": 0}, "mean_difference": -0.144, "mean_absolute_difference_as_percent_of_the_mean_size": 7.1, "mean_absolute_difference_in_changes_between_members_as_percent_of_their_mean_size": 7.9}, "CCSD(T) against ωB97M-V": {"on_each_member's_sign": {"agree": 5, "disagree": 0}, "on_each_pair's_order": {"agree": 10, "disagree": 0}, "mean_difference": -0.02, "mean_absolute_difference_as_percent_of_the_mean_size": 2.2, "mean_absolute_difference_in_changes_between_members_as_percent_of_their_mean_size": 6.2}}}, {"quantity": "the peak of the total cross section for ionisation by electrons, in Å²", "methods_and_checks": ["The binary-encounter-Bethe (BEB) model, on PySCF's Hartree–Fock orbitals with its threshold moved to DFT's ionisation energy, or on G₀W₀'s levels from ωB97X-D3(BJ). Both have core potentials beyond Ne. On 1 measured peak cross section of a transition metal's compound, BEB on Hartree–Fock's levels is off by 0.30 Å² (2.0%), but that is too few to judge."], "members": [{"member": "MoO", "BEB on Hartree–Fock's levels": 6.78, "BEB on G₀W₀'s levels": 7.77}, {"member": "MoOF", "BEB on Hartree–Fock's levels": 6.47, "BEB on G₀W₀'s levels": 7.71}, {"member": "MoOF2", "BEB on Hartree–Fock's levels": 6.9, "BEB on G₀W₀'s levels": 8.35}, {"member": "MoOF3", "BEB on Hartree–Fock's levels": 7.41, "BEB on G₀W₀'s levels": 9.12}, {"member": "MoOF4", "BEB on Hartree–Fock's levels": 8.06, "BEB on G₀W₀'s levels": 9.86}], "agreement": {"BEB on G₀W₀'s levels against BEB on Hartree–Fock's levels": {"on_each_member's_sign": {"agree": 5, "disagree": 0}, "on_each_pair's_order": {"agree": 10, "disagree": 0}, "mean_difference": 1.44, "mean_absolute_difference_as_percent_of_the_mean_size": 20.2, "mean_absolute_difference_in_changes_between_members_as_percent_of_their_mean_size": 54.9}}}, {"quantity": "the mean static electronic polarisability, in Å³", "methods_and_checks": ["ωB97M-V without its VV10 term, in PySCF, with all electrons in x2c-TZVPPall and diffuse functions. The polarisability is the electronic part alone, from the dipole in small static fields. The check that follows covers only the members that are marked as within it. On 16 measured polarisabilities (of hydrides, halides, three metallocenes and OsO4), ωB97M-V is off by a mean of 0.31 Å³ (3.6%), which passes the limit of 6% that was set beforehand, as do its trends."], "members": [{"member": "MoO", "ωB97M-V": 10.3}, {"member": "MoOF", "ωB97M-V": 7.14}, {"member": "MoOF2", "ωB97M-V": 5.75}, {"member": "MoOF3", "ωB97M-V": 5.9}, {"member": "MoOF4", "ωB97M-V": 6.5}]}]}